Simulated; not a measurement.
{"formula": "Ca4Pd3Ge", "space_group": "Pmm2", "property": "relaxed structure and formation energy", "method": {"name": "r²SCAN", "program": "dft", "known_error": "On alloys and other crystals with few anions or none in our tests, it missed measured formation enthalpies by 0.05 eV per atom and volumes by 1.5% on average. Its competing phases and elements may have used any of our builds. Put on one zero, their energies agreed within 0.13 meV per atom in nine of ten, but about one magnetic run in fifty ended in another state."}, "notes": ["A learned potential took the relaxation's first steps, and DFT finished it. No distortion of lower symmetry was looked for, except any that an order of spins or orbitals brings, so the crystal may be unstable against one.", "The hull is built from a list of measured and predicted phases of these elements, in the same method. Most of those were relaxed by a learned potential and then loosely by DFT, which in a few left the potential's cell as it was.", "In our tests the cohesive energies of 22 transition metals missed by 0.4 eV per atom on average, and a compound carries its elements' errors in proportion.", "The states at the Fermi level are averaged over about 0.1 eV.", "A label such as Ca1 counts that element's sites, in the structure's order.", "The formation energy is relative to fcc Ca, fcc Pd (ferromagnetic in r²SCAN, unlike the real metal; the moments lower that metal by about 10 meV per Pd atom) and diamond Ge.", "Our list of phases has no other structure of this formula, so none was compared."], "values": {"formation_energy_eV_per_atom": -0.679, "energy_above_hull_meV_per_atom": 55, "cohesive_energy_eV_per_atom": 3.74, "band_gap_eV": 0.0, "states_at_fermi_level_per_eV_per_atom": 0.44, "unenhanced_sommerfeld_coefficient_mJ_per_K2_per_mol_of_atoms": 1.03, "density_g_per_cm3": 4.76, "volume_Å3_per_atom": 24.1, "magnetic_order": "none", "dimensions_of_bonding": 3, "is_polar": true, "nearest_neighbours_Å": {"Pd–Ge": 2.53, "Pd–Pd": 2.76, "Ca–Pd": 2.93}, "neighbours": {"Ca1": "3 Pd (2 at 2.93 and 1 at 3.00 Å), 4 Ge at 3.15 Å and 6 Ca (4 at 3.81 and 2 at 3.85 Å)", "Ca2": "5 Pd (1 at 2.94 and 4 at 3.17 Å), 2 Ge at 3.00 Å and 6 Ca (4 at 3.79 and 2 at 3.85 Å)", "Ca3": "7 Pd (2 at 3.04, 4 at 3.07 and 1 at 3.33 Å) and 6 Ca (2 at 3.67 and 4 at 3.79 Å)", "Ca4": "6 Pd (2 at 3.05 and 4 at 3.08 Å), 1 Ge at 3.28 Å and 6 Ca (2 at 3.67 and 4 at 3.81 Å)", "Pd1 and Pd2": "2 Pd at 2.76 Å and 7 Ca at 2.94 to 3.08 Å", "Pd3": "2 Ge at 2.53 Å (124° apart) and 7 Ca (2 at 2.93, 4 at 3.17 and 1 at 3.33 Å)", "Ge": "2 Pd at 2.53 Å (124° apart) and 7 Ca (2 at 3.00, 4 at 3.15 and 1 at 3.28 Å)"}, "lowest_mixture_of_other_formulas": [{"formula": "Ca10Pd7Ge3", "space_group": "P6_3/mcm", "share_of_atoms": 0.833, "formation_energy_eV_per_atom": -0.747, "structure_is_by_analogy": true}, {"formula": "CaPd", "space_group": "Cmcm", "share_of_atoms": 0.167, "formation_energy_eV_per_atom": -0.67, "structure_is_by_analogy": true}], "energy_above_that_mixture_meV_per_atom": 55}, "structure": {"cell": {"a": 4.04, "b": 4.453, "c": 10.715}, "sites": [["Ca", "1a", 0, 0, 0], ["Ca", "1b", 0, 0.5, 0.2931], ["Ca", "1c", 0.5, 0, 0.5088], ["Ca", "1d", 0.5, 0.5, 0.781], ["Pd", "1a", 0, 0, 0.7203], ["Pd", "1b", 0, 0.5, 0.5676], ["Pd", "1c", 0.5, 0, 0.1981], ["Ge", "1d", 0.5, 0.5, 0.0867]], "relaxed_in": "r²SCAN", "before_relaxation": {"source": "a calculated one from the Alexandria database", "space_group": "Pmm2", "cell": {"a": 4.103, "b": 4.418, "c": 10.839}, "sites": [["Ca", "1a", 0, 0, 0], ["Ca", "1b", 0, 0.5, 0.2937], ["Ca", "1c", 0.5, 0, 0.5099], ["Ca", "1d", 0.5, 0.5, 0.7817], ["Pd", "1a", 0, 0, 0.7234], ["Pd", "1b", 0, 0.5, 0.5665], ["Pd", "1c", 0.5, 0, 0.2012], ["Ge", "1d", 0.5, 0.5, 0.0863]]}}, "notes_on_the_results": {"notes": ["No lower state came from starting with parallel spins."]}, "run_times": {"relaxation_and_ground_state": ["The learned potential PET-MAD, first guess at the structure, which DFT may not use (8 atoms): 13 s on 4 vCPUs (AMD EPYC).", "r²SCAN single point, 5 runs (8 atoms): from 15 s (168 k-points, light settings) to 36 s (432 k-points) on 4 vCPUs (AMD EPYC), summing to 2.2 min.", "r²SCAN relaxation, 2 runs (8 atoms, 5 steps): 14 s (210 k-points) and 19 s (432 k-points) on 16 vCPUs (AMD EPYC).", "r²SCAN single point with band energies (8 atoms, 240 k-points, bands at 225 k-points): 15 s on 16 vCPUs (AMD EPYC).", "Together these used 23 vCPU-minutes."]}}